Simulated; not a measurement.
{"formula": "Ti4C3O", "space_group": "Cmmm", "property": "surface energy and work function", "of": {"face": "(2 0 1)", "termination": "Ti4C3O, with Ti4C3O at 2.16 Å beneath it as cut"}, "method": {"name": "r²SCAN on a slab", "program": "dft", "known_error": "In our r²SCAN tests, work functions were 0.2 eV too low on average and up to 0.7 (37 faces of 16 crystals), and five elements' mean surface energies within 21% of measurement; compounds' are untested."}, "notes": ["The surface stress is rough: in our test on one face of a metal, it went from 0.8 to 1.9 N/m with the mesh and the thickness.", "The cut breaks 16.1 Ti–C (2.10 to 2.16 Å) and 5.4 Ti–O (2.21 Å) bonds per nm², for the two new faces together.", "The slab is bare and stoichiometric. A learned potential (PET-OMat) chose its cut and starting positions, from which r²SCAN relaxed it. A reconstruction may have been missed, and no other thickness was tried."], "structure": {"cell": {"a": 6.119, "b": 8.616, "c": 3.04}, "sites": [["Ti", "4g", 0.2623, 0, 0], ["Ti", "4j", 0, 0.2527, 0.5], ["C", "2c", 0.5, 0, 0.5], ["C", "4e", 0.25, 0.25, 0], ["O", "2d", 0, 0, 0.5]], "relaxed_in": "r²SCAN", "starting_structure": "a calculated one from the Alexandria database", "slab": {"atoms": 40, "thickness_A": 10.8, "surface_cell": {"a": 6.1, "b": 6.1, "gamma": 89.9}}}, "values": {"surface_energy_J_per_m2": 1.64, "work_function_eV": 3.49, "tensile_surface_stress_averaged_over_directions_N_per_m": 3.1, "outer_atoms_move_out_from_slab_middle_A": {"Ti": {"least": -0.17, "greatest": -0.05}, "C": 0.04, "O": -0.05}}, "ground_state": {"method": "r²SCAN", "program": "dft", "energy_above_hull_meV_per_atom": 6, "magnetic_order": "none"}, "run_times": {"this_property": ["The learned potential PET-OMat, first guess at the structure, which DFT may not use (8 atoms): 9 s on 4 vCPUs (Intel Xeon).", "The learned potential PET-OMat, screening and relaxations of candidate slabs, 3 runs (at most 112 atoms): from 30 s (1 face) to 2.1 min (13 faces) on 16 vCPUs, summing to 3.3 min.", "r²SCAN relaxation in a fixed cell, 3 runs (cell with vacuum, 5 steps): from 17 s (24 atoms, 72 k-points) to 38 s (48 atoms, 42 k-points) on 16 vCPUs (AMD EPYC), summing to 75 s.", "r²SCAN single point, 6 runs: from 10 s (8 atoms, 2,511 k-points) to 66 s (48 atoms, 99 k-points, cell with vacuum) on 16 vCPUs, summing to 3.5 min.", "Together these used 2.2 vCPU-hours.", "These runs were for 3 cuts of its faces together."]}}